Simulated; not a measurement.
{"title": "Infrared bands before and after a step. Inhibitor's displacement, on α-cristobalite SiO₂(101) with 4.9 single silanols per nm²: first SiMe₃(NMe₂) binds at O–H and loses NMe₂ as HNMe₂; and in this step ZnEt₂ displaces the grafted silyl group, which leaves with Et", "sort": "inhibitor's displacement", "process": "Steps of this sort occur in area-selective deposition. These molecules and this surface are one of many combinations that were calculated for comparison, and need not be a working process.", "equation": "O–SiMe₃* + ZnEt₂ → O–ZnEt* + SiMe₃Et", "notation": "A star marks what is bound to the surface. The atoms before a grafted atom count the surface's hydrogens that its ligands have taken, and it may be bonded to more. Me is methyl, NMe₂ is dimethylamido and Et is ethyl.", "surface": "α-cristobalite SiO₂(101) with 4.9 single silanols per nm², carrying the product of O–H* + SiMe₃(NMe₂) → O–SiMe₃* + HNMe₂. Its Si atom is bonded to one O of the face's own", "molecules": ["SiMe₃(NMe₂), (dimethylamino)trimethylsilane (DMATMS)", "ZnEt₂, diethylzinc (DEZ)"], "series": [{"series": "on several surfaces: first SiMe₃(NMe₂) binds at X–H and loses NMe₂ as HNMe₂; and in this step ZnEt₂ displaces the grafted silyl group, which leaves with Et", "what_changes": "the surface", "here": "α-cristobalite SiO₂(101) with 4.9 single silanols per nm²"}], "method": {"structures": "The slab was cut from the bulk crystal, with two sheets of tetrahedra. Its lowest layers are held at the bulk's places, and their cut bonds are capped with H. Its top was annealed with the learned potential PET-MAD-S 1.6, and r²SCAN+rVV10 then chose among several forms. The cell has r²SCAN+rVV10's own lattice constants. A learned potential (or in a few steps a rule) proposed the step's product, and r²SCAN+rVV10 in our DFT code relaxed it and the surface before the step. Lower forms may exist. The periodic cell is 12.86 by 12.86 Å at 99°, with about 10 Å of vacuum along z. For this record each method relaxed all but the 40 held atoms again, in that same cell, by our quasi-Newton optimiser on VASP's forces, to 0.015 eV/Å unless a doubt says otherwise.", "dft": "Plane-wave PAW DFT in VASP 6.6.1, with a cutoff of 520 eV, the Γ point alone, Gaussian smearing of 0.01 eV, a dipole correction, and no spin unless a note says so. A value is r²SCAN+rVV10's unless it names another method.", "vibrations": "Each method's force constants are from central differences of its forces, at ±0.03 Å, or ±0.015 Å for an H on C, N, O, F or another H. Only the atoms whose positions are listed move: the added and the reacting groups, some other groups whose bond to H the step stretches, shortens or turns, and some of the atoms that hold them. The others are held in place, and atoms that a translation of the slab relates share their constants.", "bands": "A band gathers nearby modes with one assignment, and gives their summed intensity and their mean wavenumber, weighted by the intensities of r²SCAN+rVV10's modes. Another method's modes, and those with every moving H replaced by D, are matched by overlap, and left out where that is poor. Modes under 300 cm⁻¹ aren't given, nor the slab's own, nor most that are dark because like groups move out of phase. A band's coupling is the kinetic energy that the held neighbours would have as free masses, as a share of its own. It's stated from 4%, where the band is less sure, and the band is left out from 8%, or from 30% for a ligand's own motion. Some that are given still lie among the slab's own phonons, and would mix with them.", "assignments": "Our code makes the assignments, by each bond's share of the potential energy and the bends' kinetic energies. Shares are rough for bends, and for bonds in a ring or a bridge, so a name with a share under half is unsure too. “On” lists a group's bonded neighbours, and a dash says nothing of a bond's order. Symmetric and antisymmetric compare a bridge's bonds to like atoms, and otherwise the like bonds of the atom that is named first. A skeletal bend changes the directions of the named atom's bonds to heavy atoms. Its share is scaled down above 1100 cm⁻¹, where such motion is mostly recoil. A group is called hydrogen-bonded if its H points towards a C, N, O or F within 2.2 Å, and weakly so within 2.6 Å. Those limits are 2.3 and 2.9 Å for a heavier chalcogen or halogen, and 1.8 and 2.05 Å for a hydride. A force constant is the Cartesian one between the bond's two atoms, along the bond, and not a valence one.", "intensities": "An intensity is the usual double-harmonic one, per mole of cells, for only the named directions of the field. The normal one is from the slope of the whole cell's dipole, so it includes the slab's screening, and is that for a field in the vacuum. That slope is found from the forces in fields of ±0.1 V/Å in PBEsol, and otherwise from the displacements. The in-plane one sums both directions, from PBEsol's Born charges by perturbation theory, with no dipole correction. These are rough on so few k-points, and what their sum misses zero by is taken off the slab's own heavy atoms. ", "anharmonicity": "“With anharmonicity” is an estimate for stretches of H, which takes each bond as a Morse oscillator whose exponent is from DFT's forces at ±0.06 Å, with one exponent for all of a carbon's H. It's rough for hydrogen-bonded groups."}, "known_errors": ["Against 27 measured bands of groups on oxides and nitrides, mostly as powders or films, r²SCAN+rVV10's wavenumbers (with anharmonicity for stretches of H, and otherwise harmonic) are a median 1.5% off, or 27 cm⁻¹, with 11 too high. 25 are within 6%, and the worst is 9% off. Of 24 differences of 20 cm⁻¹ or more between like bands, 19 have the right sign, and their median error is 60%. 2 more measured bands couldn't be matched with a calculated one. 1 hadn't finished, and couldn't turn the verdict. That missed our marks, which were a median of 2.5%, nine in ten within 6%, four signs in five, and differences to 50%.", "Intensities weren't checked on surfaces. In 21 measured bands of 8 small gases, r²SCAN+rVV10's are a median 18% off, and lie between 0.7 and 1.6 times the measured ones, which are themselves unsure by 10 to 20%.", "On 10 structures, letting one more shell of atoms move moved the bands above 1200 cm⁻¹ by a median of under 0.1% (at most 0.9%), and moved or split the lower ones by a median 0.7% (at most 7.4%). The former's intensities of over 10 km/mol changed by a median of under 1% (at most 87%).", "On 10 structures, a cutoff of 800 eV with finer grids (or on a metal a finer k-mesh and semicore shells) moved the bands above 1200 cm⁻¹ by a median 0.4% (at most 0.9%), and moved or split the lower ones by a median 0.2% (at most 2.1%). The former's intensities of over 10 km/mol changed by a median 3% (at most 25%).", "Wavenumbers are unscaled, and are for this one structure at rest, with its periodic images moving in phase. Overtones, Fermi resonances, line widths, temperature, other conformers and sites, and coupling to groups that are held are all left out."], "before_the_step": {"moving_atoms": "Si₄C₃H₁₁O₃", "modes_given": "33 of 63", "bands": [{"assignment": "O–H stretch of OH on Si", "at": "O105", "modes": 1, "harmonic_per_cm": {"r²SCAN+rVV10": 3783, "rev-vdW-DF2": 3653, "PBEsol": 3651}, "with_anharmonicity_per_cm": 3594, "harmonic_with_D_per_cm": 2755, "bond_Å": {"r²SCAN+rVV10": 0.963, "rev-vdW-DF2": 0.974, "PBEsol": 0.975}, "force_constant_eV_per_Å2": 48.9}, {"assignment": "O–H stretch of weakly hydrogen-bonded OH on Si", "at": "O104", "modes": 1, "harmonic_per_cm": {"r²SCAN+rVV10": 3760, "rev-vdW-DF2": 3618, "PBEsol": 3601}, "with_anharmonicity_per_cm": 3565, "harmonic_with_D_per_cm": 2739, "normal_intensity_km_per_mol": {"r²SCAN+rVV10": 1.7, "rev-vdW-DF2": 1.2, "PBEsol": 0.6}, "bond_Å": {"r²SCAN+rVV10": 0.964, "rev-vdW-DF2": 0.976, "PBEsol": 0.978}, "force_constant_eV_per_Å2": 48.9, "hydrogen_bond": "2.42 Å from H to O"}, {"assignment": "antisymmetric C–H stretch of CH₃ on Si", "at": "C113 C117 C121", "modes": 6, "harmonic_per_cm": {"r²SCAN+rVV10": 3094, "rev-vdW-DF2": 3010, "PBEsol": 3036}, "range_per_cm": [3089, 3098], "by_field_per_cm": {"normal": 3097, "in_plane": 3091}, "with_anharmonicity_per_cm": 2968, "harmonic_with_D_per_cm": 2288, "normal_intensity_km_per_mol": {"r²SCAN+rVV10": 16, "rev-vdW-DF2": 14, "PBEsol": 7.7}, "in_plane_intensity_km_per_mol": {"PBEsol": 15}, "bond_Å": {"r²SCAN+rVV10": 1.095, "rev-vdW-DF2": 1.103, "PBEsol": 1.104}, "force_constant_eV_per_Å2": 30.0}, {"assignment": "symmetric C–H stretch of CH₃ on Si", "at": "C113 C117 C121", "modes": 3, "harmonic_per_cm": {"r²SCAN+rVV10": 3008, "rev-vdW-DF2": 2931, "PBEsol": 2945}, "with_anharmonicity_per_cm": 2882, "harmonic_with_D_per_cm": 2162, "normal_intensity_km_per_mol": {"r²SCAN+rVV10": 2.2, "rev-vdW-DF2": 2.5, "PBEsol": 1.6}, "in_plane_intensity_km_per_mol": {"PBEsol": 6.9}, "bond_Å": {"r²SCAN+rVV10": 1.095, "rev-vdW-DF2": 1.103, "PBEsol": 1.104}, "force_constant_eV_per_Å2": 30.0}, {"assignment": "antisymmetric deformation of CH₃ on Si", "at": "C113 C117 C121", "modes": 6, "harmonic_per_cm": {"r²SCAN+rVV10": 1455, "rev-vdW-DF2": 1414, "PBEsol": 1388}, "range_per_cm": [1434, 1465], "by_field_per_cm": {"normal": 1460, "in_plane": 1449}, "harmonic_with_D_per_cm": 1049, "normal_intensity_km_per_mol": {"r²SCAN+rVV10": 9.0, "rev-vdW-DF2": 8.7, "PBEsol": 11}, "in_plane_intensity_km_per_mol": {"PBEsol": 6.4}}, {"assignment": "umbrella of CH₃ on Si", "at": "C113 C117 C121", "modes": 3, "harmonic_per_cm": {"r²SCAN+rVV10": 1272, "rev-vdW-DF2": 1243, "PBEsol": 1216}, "range_per_cm": [1268, 1279], "harmonic_with_D_per_cm": 1013, "in_plane_intensity_km_per_mol": {"PBEsol": 99}}, {"assignment": "antisymmetric Si–O stretch of O on two Si", "at": "O98", "modes": 1, "harmonic_per_cm": {"r²SCAN+rVV10": 1085, "rev-vdW-DF2": 1042, "PBEsol": 1055}, "harmonic_with_D_per_cm": 1085, "bond_Å": {"r²SCAN+rVV10": 1.626, "rev-vdW-DF2": 1.64, "PBEsol": 1.637}, "force_constant_eV_per_Å2": 25.6}, {"assignment": "Si–O stretch of OH on Si", "at": "O104 O105", "share_percent": 58, "mixed_with": "motion of the slab's own bonds (22%); bend of OH on Si (19%)", "modes": 2, "harmonic_per_cm": {"r²SCAN+rVV10": 971, "rev-vdW-DF2": 948, "PBEsol": 954}, "range_per_cm": [952, 979], "harmonic_with_D_per_cm": 939, "bond_Å": {"r²SCAN+rVV10": 1.624, "rev-vdW-DF2": 1.638, "PBEsol": 1.634}, "force_constant_eV_per_Å2": 27.3}, {"assignment": "bend of OH on Si", "at": "O104 O105", "share_percent": 43, "mixed_with": "Si–O stretch of OH on Si (32%)", "modes": 2, "harmonic_per_cm": {"r²SCAN+rVV10": 900, "rev-vdW-DF2": 879, "PBEsol": 885}, "range_per_cm": [889, 902], "by_field_per_cm": {"normal": 902, "in_plane": 897}}, {"assignment": "rock of CH₃ on Si", "at": "C113 C117 C121", "share_percent": 69, "modes": 3, "harmonic_per_cm": {"r²SCAN+rVV10": 857, "rev-vdW-DF2": 839, "PBEsol": 831}, "range_per_cm": [852, 876], "by_field_per_cm": {"normal": 875, "in_plane": 855}, "harmonic_with_D_per_cm": 751}, {"assignment": "rock of CH₃ on Si", "at": "C113 C117 C121", "share_percent": 58, "mixed_with": "antisymmetric Si–C stretch of CH₃ on Si (27%)", "modes": 2, "harmonic_per_cm": {"r²SCAN+rVV10": 763, "rev-vdW-DF2": 748, "PBEsol": 740}, "range_per_cm": [758, 767], "harmonic_with_D_per_cm": 621, "normal_intensity_km_per_mol": {"r²SCAN+rVV10": 0.0, "rev-vdW-DF2": 0.2, "PBEsol": 0.0}}, {"assignment": "antisymmetric Si–C stretch of CH₃ on Si", "at": "C113", "share_percent": 43, "mixed_with": "rock of CH₃ on Si (41%)", "coupling_percent": 6, "modes": 1, "harmonic_per_cm": {"r²SCAN+rVV10": 694, "rev-vdW-DF2": 678, "PBEsol": 670}, "harmonic_with_D_per_cm": 558, "normal_intensity_km_per_mol": {"r²SCAN+rVV10": 0.1, "rev-vdW-DF2": 0.1, "PBEsol": 0.3}, "bond_Å": {"r²SCAN+rVV10": 1.86, "rev-vdW-DF2": 1.871, "PBEsol": 1.865}, "force_constant_eV_per_Å2": 15.3}, {"assignment": "rock of CH₃ on Si", "at": "C113 C117 C121", "coupling_percent": 5, "modes": 1, "harmonic_per_cm": {"r²SCAN+rVV10": 665, "rev-vdW-DF2": 659, "PBEsol": 640}, "harmonic_with_D_per_cm": 501, "normal_intensity_km_per_mol": {"r²SCAN+rVV10": 0.1, "rev-vdW-DF2": 0.0, "PBEsol": 0.2}}, {"assignment": "symmetric Si–C stretch of CH₃ on Si", "at": "C113 C117 C121", "share_percent": 72, "mixed_with": "symmetric Si–O stretch of O on two Si (16%)", "coupling_percent": 10, "modes": 1, "harmonic_per_cm": {"r²SCAN+rVV10": 600, "rev-vdW-DF2": 579, "PBEsol": 586}, "harmonic_with_D_per_cm": 545, "bond_Å": {"r²SCAN+rVV10": 1.86, "rev-vdW-DF2": 1.871, "PBEsol": 1.864}, "force_constant_eV_per_Å2": 15.3}], "strongest_left_out_for_their_coupling": ["torsion of OH on Si", "Si–C stretch of CH₃ on Si", "skeletal bend at Si on three C and O"], "agreement": "rev-vdW-DF2's wavenumbers lie a mean 2.6% below r²SCAN+rVV10's, and it agrees on the order of 19 of 19 pairs of bands 20 to 200 cm⁻¹ apart. PBEsol's wavenumbers lie a mean 3.0% below r²SCAN+rVV10's, and it agrees on the order of 19 of 19 pairs of bands 20 to 200 cm⁻¹ apart.", "positions_Å": "Si74 1.16 10.62 11.11; Si81 5.05 12.25 11.53; Si82 1.31 15.45 11.51; O98 1.26 11.29 12.57; O104 4.90 11.53 12.97; O105 0.97 14.76 12.94; H108 4.86 10.57 12.97; H109 1.53 14.02 13.22; Si112 1.07 10.85 14.17; C113 1.94 12.16 15.15; H114 2.95 12.33 14.76; H115 1.40 13.11 15.16; H116 2.05 11.86 16.20; C117 -0.76 10.81 14.53; H118 -0.95 10.60 15.59; H119 -1.26 10.04 13.94; H120 -1.23 11.77 14.29; C121 1.83 9.18 14.43; H122 1.31 8.40 13.87; H123 1.79 8.90 15.49; H124 2.88 9.15 14.13"}, "after_the_step": {"moving_atoms": "ZnSi₃C₂H₇O₃", "modes_given": "23 of 48", "bands": [{"assignment": "O–H stretch of weakly hydrogen-bonded OH on Si", "at": "O105", "modes": 1, "harmonic_per_cm": {"r²SCAN+rVV10": 3744, "rev-vdW-DF2": 3629, "PBEsol": 3525}, "with_anharmonicity_per_cm": 3545, "harmonic_with_D_per_cm": 2727, "bond_Å": {"r²SCAN+rVV10": 0.964, "rev-vdW-DF2": 0.974, "PBEsol": 0.98}, "force_constant_eV_per_Å2": 48.0, "hydrogen_bond": "2.30 Å from H to C"}, {"assignment": "O–H stretch of weakly hydrogen-bonded OH on Si", "at": "O104", "modes": 1, "harmonic_per_cm": {"r²SCAN+rVV10": 3672, "rev-vdW-DF2": 3534, "PBEsol": 3496}, "with_anharmonicity_per_cm": 3471, "harmonic_with_D_per_cm": 2676, "normal_intensity_km_per_mol": {"r²SCAN+rVV10": 0.1, "rev-vdW-DF2": 0.0, "PBEsol": 0.1}, "bond_Å": {"r²SCAN+rVV10": 0.97, "rev-vdW-DF2": 0.981, "PBEsol": 0.984}, "force_constant_eV_per_Å2": 46.7, "hydrogen_bond": "2.31 Å from H to O"}, {"assignment": "antisymmetric C–H stretch of CH₃ on C", "at": "C126", "modes": 2, "harmonic_per_cm": {"r²SCAN+rVV10": 3073, "rev-vdW-DF2": 2994, "PBEsol": 3012}, "range_per_cm": [3060, 3092], "by_field_per_cm": {"normal": 3060, "in_plane": 3087}, "with_anharmonicity_per_cm": 2941, "harmonic_with_D_per_cm": 2274, "normal_intensity_km_per_mol": {"r²SCAN+rVV10": 19, "rev-vdW-DF2": 17, "PBEsol": 11}, "in_plane_intensity_km_per_mol": {"PBEsol": 16}, "bond_Å": {"r²SCAN+rVV10": 1.094, "rev-vdW-DF2": 1.102, "PBEsol": 1.104}, "force_constant_eV_per_Å2": 29.5}, {"assignment": "antisymmetric C–H stretch of CH₂ on C and Zn", "at": "C127", "modes": 1, "harmonic_per_cm": {"r²SCAN+rVV10": 3032, "rev-vdW-DF2": 2957, "PBEsol": 2965}, "with_anharmonicity_per_cm": 2899, "harmonic_with_D_per_cm": 2240, "normal_intensity_km_per_mol": {"r²SCAN+rVV10": 1.6, "rev-vdW-DF2": 1.2, "PBEsol": 1.2}, "in_plane_intensity_km_per_mol": {"PBEsol": 7.9}, "bond_Å": {"r²SCAN+rVV10": 1.097, "rev-vdW-DF2": 1.105, "PBEsol": 1.107}, "force_constant_eV_per_Å2": 29.1}, {"assignment": "symmetric C–H stretch of CH₃ on C", "at": "C126", "modes": 1, "harmonic_per_cm": {"r²SCAN+rVV10": 3001, "rev-vdW-DF2": 2928, "PBEsol": 2939}, "with_anharmonicity_per_cm": 2869, "harmonic_with_D_per_cm": 2157, "normal_intensity_km_per_mol": {"r²SCAN+rVV10": 0.1, "rev-vdW-DF2": 0.4, "PBEsol": 0.4}, "in_plane_intensity_km_per_mol": {"PBEsol": 30}, "bond_Å": {"r²SCAN+rVV10": 1.095, "rev-vdW-DF2": 1.103, "PBEsol": 1.104}, "force_constant_eV_per_Å2": 29.2}, {"assignment": "symmetric C–H stretch of CH₂ on C and Zn", "at": "C127", "modes": 1, "harmonic_per_cm": {"r²SCAN+rVV10": 2984, "rev-vdW-DF2": 2912, "PBEsol": 2925}, "with_anharmonicity_per_cm": 2851, "harmonic_with_D_per_cm": 2173, "normal_intensity_km_per_mol": {"r²SCAN+rVV10": 6.9, "rev-vdW-DF2": 4.6, "PBEsol": 2.4}, "in_plane_intensity_km_per_mol": {"PBEsol": 17}, "bond_Å": {"r²SCAN+rVV10": 1.099, "rev-vdW-DF2": 1.107, "PBEsol": 1.109}, "force_constant_eV_per_Å2": 28.5}, {"assignment": "antisymmetric deformation of CH₃ on C", "at": "C126", "modes": 2, "harmonic_per_cm": {"r²SCAN+rVV10": 1489, "rev-vdW-DF2": 1447, "PBEsol": 1425}, "range_per_cm": [1483, 1504], "harmonic_with_D_per_cm": 1074, "normal_intensity_km_per_mol": {"r²SCAN+rVV10": 2.1, "rev-vdW-DF2": 2.4, "PBEsol": 3.0}, "in_plane_intensity_km_per_mol": {"PBEsol": 5.8}}, {"assignment": "scissor of CH₂ on C and Zn", "at": "C127", "modes": 1, "harmonic_per_cm": {"r²SCAN+rVV10": 1459, "rev-vdW-DF2": 1418, "PBEsol": 1394}, "normal_intensity_km_per_mol": {"r²SCAN+rVV10": 3.4, "rev-vdW-DF2": 3.4, "PBEsol": 5.0}, "in_plane_intensity_km_per_mol": {"PBEsol": 1.1}}, {"assignment": "umbrella of CH₃ on C", "at": "C126", "modes": 1, "harmonic_per_cm": {"r²SCAN+rVV10": 1405, "rev-vdW-DF2": 1368, "PBEsol": 1347}, "normal_intensity_km_per_mol": {"r²SCAN+rVV10": 0.4, "rev-vdW-DF2": 0.3, "PBEsol": 0.7}, "in_plane_intensity_km_per_mol": {"PBEsol": 0.4}}, {"assignment": "rock of CH₃ on C", "at": "C126", "share_percent": 43, "mixed_with": "twist of CH₂ on C and Zn (41%)", "modes": 1, "harmonic_per_cm": {"r²SCAN+rVV10": 1248, "rev-vdW-DF2": 1210, "PBEsol": 1195}, "harmonic_with_D_per_cm": 973, "normal_intensity_km_per_mol": {"r²SCAN+rVV10": 0.1, "rev-vdW-DF2": 0.1, "PBEsol": 0.2}, "in_plane_intensity_km_per_mol": {"PBEsol": 6.9}}, {"assignment": "wag of CH₂ on C and Zn", "at": "C127", "share_percent": 53, "mixed_with": "rock of CH₃ on C (36%)", "modes": 1, "harmonic_per_cm": {"r²SCAN+rVV10": 1211, "rev-vdW-DF2": 1178, "PBEsol": 1167}, "harmonic_with_D_per_cm": 1003, "normal_intensity_km_per_mol": {"r²SCAN+rVV10": 0.1, "rev-vdW-DF2": 0.3, "PBEsol": 0.2}, "in_plane_intensity_km_per_mol": {"PBEsol": 1.5}}, {"assignment": "Si–O stretch of O on Si and Zn", "at": "O98", "modes": 1, "harmonic_per_cm": {"r²SCAN+rVV10": 1093, "rev-vdW-DF2": 1052, "PBEsol": 1067}, "harmonic_with_D_per_cm": 1096, "bond_Å": {"r²SCAN+rVV10": 1.582, "rev-vdW-DF2": 1.595, "PBEsol": 1.592}, "force_constant_eV_per_Å2": 33.2}, {"assignment": "C–C stretch of CH₃ on C", "at": "C126", "share_percent": 69, "modes": 1, "harmonic_per_cm": {"r²SCAN+rVV10": 1012, "rev-vdW-DF2": 993, "PBEsol": 1017}, "harmonic_with_D_per_cm": 884, "normal_intensity_km_per_mol": {"r²SCAN+rVV10": 0.0, "rev-vdW-DF2": 0.0, "PBEsol": 0.1}, "bond_Å": {"r²SCAN+rVV10": 1.534, "rev-vdW-DF2": 1.537, "PBEsol": 1.528}, "force_constant_eV_per_Å2": 17.6}, {"assignment": "bend of OH on Si", "at": "O104", "modes": 1, "harmonic_per_cm": {"r²SCAN+rVV10": 987, "rev-vdW-DF2": 973, "PBEsol": 979}, "harmonic_with_D_per_cm": 768}, {"assignment": "rock of CH₃ on C", "at": "C126", "share_percent": 41, "mixed_with": "wag of CH₂ on C and Zn (26%); C–C stretch of CH₃ on C (26%)", "modes": 1, "harmonic_per_cm": {"r²SCAN+rVV10": 970, "rev-vdW-DF2": 945, "PBEsol": 941}, "harmonic_with_D_per_cm": 717}, {"assignment": "Si–O stretch of OH on Si", "at": "O105", "share_percent": 40, "mixed_with": "rock of CH₃ on C (19%); motion of the slab's own bonds (17%)", "modes": 2, "harmonic_per_cm": {"r²SCAN+rVV10": 942, "rev-vdW-DF2": 913, "PBEsol": 915}, "range_per_cm": [938, 947], "bond_Å": {"r²SCAN+rVV10": 1.627, "rev-vdW-DF2": 1.643, "PBEsol": 1.636}, "force_constant_eV_per_Å2": 26.5}, {"assignment": "Si–O stretch of OH on Si", "at": "O104", "modes": 1, "harmonic_per_cm": {"r²SCAN+rVV10": 895, "rev-vdW-DF2": 869, "PBEsol": 879}, "harmonic_with_D_per_cm": 895, "bond_Å": {"r²SCAN+rVV10": 1.639, "rev-vdW-DF2": 1.65, "PBEsol": 1.648}, "force_constant_eV_per_Å2": 24.5}, {"assignment": "bend of OH on Si", "at": "O105", "share_percent": 64, "mixed_with": "motion of the slab's own bonds (16%)", "coupling_percent": 4, "modes": 1, "harmonic_per_cm": {"r²SCAN+rVV10": 848, "rev-vdW-DF2": 833, "PBEsol": 847}}, {"assignment": "rock of CH₂ on C and Zn", "at": "C127", "share_percent": 46, "mixed_with": "motion of the slab's own bonds (27%)", "coupling_percent": 17, "modes": 1, "harmonic_per_cm": {"r²SCAN+rVV10": 658, "rev-vdW-DF2": 636, "PBEsol": 624}, "harmonic_with_D_per_cm": 503}, {"assignment": "Zn–C stretch of CH₂ on C and Zn", "at": "C127", "share_percent": 57, "coupling_percent": 19, "modes": 1, "harmonic_per_cm": {"r²SCAN+rVV10": 520, "rev-vdW-DF2": 503, "PBEsol": 510}, "harmonic_with_D_per_cm": 480, "in_plane_intensity_km_per_mol": {"PBEsol": 0.1}, "bond_Å": {"r²SCAN+rVV10": 1.928, "rev-vdW-DF2": 1.935, "PBEsol": 1.921}, "force_constant_eV_per_Å2": 12.1}], "strongest_left_out_for_their_coupling": ["torsion of OH on Si", "skeletal bend at Zn on C and O", "Zn–O stretch of O on Si and Zn"], "agreement": "rev-vdW-DF2's wavenumbers lie a mean 2.7% below r²SCAN+rVV10's, and it agrees on the order of 36 of 36 pairs of bands 20 to 200 cm⁻¹ apart. PBEsol's wavenumbers lie a mean 2.9% below r²SCAN+rVV10's, and it agrees on the order of 36 of 36 pairs of bands 20 to 200 cm⁻¹ apart.", "positions_Å": "Si74 1.20 10.64 11.19; Si81 5.02 12.25 11.47; Si82 1.30 15.51 11.52; O98 1.40 11.22 12.64; O104 4.74 11.47 12.88; O105 0.99 14.87 12.98; H108 4.85 10.51 12.88; H109 1.71 14.72 13.61; Zn125 2.50 12.28 13.59; C126 4.29 14.48 14.35; C127 3.21 13.53 14.88; H128 4.64 15.16 15.13; H129 5.16 13.92 14.00; H130 3.95 15.09 13.51; H131 2.40 14.09 15.37; H132 3.63 12.91 15.69"}, "difference_spectrum": {"about": "r²SCAN+rVV10's harmonic spectrum of the moving groups alone, after the step less before, for a field along the normal, with Gaussian lines 20 cm⁻¹ wide at half height. These are its largest peaks above 1150 cm⁻¹ that come from the bands given, each as the km/mol of one line of the same height. A band that only shifts makes a loss beside a gain, though one of the two can be too low or too weak to be listed. Gases aren't included. Nor are any groups that were held, whose intensities can change by as much or more, as an adsorbate screens or turns them.", "peaks": [{"per_cm": 3783, "mostly": "O–H stretch of OH on Si"}, {"per_cm": 3744, "mostly": "O–H stretch of weakly hydrogen-bonded OH on Si"}, {"per_cm": 3097, "loss": 16, "mostly": "antisymmetric C–H stretch of CH₃ on Si"}, {"per_cm": 3060, "mostly": "antisymmetric C–H stretch of CH₃ on C"}, {"per_cm": 3010, "loss": 1.9, "mostly": "symmetric C–H stretch of CH₃ on Si"}, {"per_cm": 2984, "gain": 6.9, "mostly": "symmetric C–H stretch of CH₂ on C and Zn"}, {"per_cm": 1504, "gain": 1.9, "mostly": "antisymmetric deformation of CH₃ on C"}, {"per_cm": 1467, "loss": 4.2, "mostly": "antisymmetric deformation of CH₃ on Si"}, {"per_cm": 1446, "loss": 1.7, "mostly": "antisymmetric deformation of CH₃ on Si"}, {"per_cm": 1274, "mostly": "umbrella of CH₃ on Si"}], "held_groups": "By PBEsol's forces in fields of ±0.1 V/Å, and with each bond as a local mode, the held bonds' stretches' summed normal intensity goes from 32 to 38 km/mol for 5 O–H."}, "run_times": ["r²SCAN+rVV10 relaxation in VASP, after a rough warm-up in PBEsol, 2 runs (119 to 124 atoms): 1,143 to 1,353 s each on 32 vCPUs (AMD EPYC).", "r²SCAN+rVV10 force constants and dipole derivatives by finite differences in VASP, after a rough warm-up in PBEsol, 16 runs (119 to 124 atoms): 1,273 to 6,923 s each on 32 vCPUs (AMD EPYC, Intel Xeon).", "rev-vdW-DF2 relaxation in VASP, after a rough warm-up in PBEsol, 2 runs (119 to 124 atoms): 1,620 to 2,605 s each on 16 vCPUs (AMD EPYC).", "rev-vdW-DF2 force constants and dipole derivatives by finite differences in VASP, after a rough warm-up in PBEsol, 12 runs (119 to 124 atoms): 945 to 11,487 s each on 16 vCPUs (AMD EPYC, Intel Xeon).", "PBEsol relaxation in VASP, after a rough warm-up in PBEsol, 2 runs (119 to 124 atoms): 971 to 1,532 s each on 16 vCPUs (AMD EPYC).", "PBEsol force constants and dipole derivatives by finite differences in VASP, after a rough warm-up in PBEsol, 12 runs (119 to 124 atoms): 412 to 6,077 s each on 16 vCPUs (AMD EPYC, Intel Xeon).", "PBEsol Born charges by perturbation theory in VASP, after a rough warm-up in PBEsol, 2 runs (119 to 124 atoms): 3,126 to 3,805 s each on 16 vCPUs (AMD EPYC, Intel Xeon).", "PBEsol forces in two fields along the normal in VASP, after a rough warm-up in PBEsol, 2 runs (119 to 124 atoms): 406 to 445 s each on 16 vCPUs (AMD EPYC)."]}